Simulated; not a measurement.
{"fragment": "SiH2Cl2", "formula": "SiH2Cl2", "covered_by": "Ti*, 24 in the cell, or 17.6 a nm²", "face": "C54-TiSi₂(111)", "about": "Part of a network of reactions for the thermal atomic layer deposition of TiSi2 on itself. The slab was cut from the crystal at rev-vdW-DF2's lattice (a = 4.805, b = 8.267, c = 8.541 Å), and is 6.9 Å thick, with its lowest 42% of atoms held and Si outermost. In rev-vdW-DF2 it had the lowest surface energy of 26 endings of 9 low-index faces that aren't polar, each in its smallest cell, at chemical potentials midway between those of the film's equilibria with its two neighbouring solids. In rev-vdW-DF2's tests of this slab with Cl, CO and an adatom, a finer k-mesh than the energies' moved an energy of adsorption by up to 0.01 eV (1.1%), a wider cell (where the site was the same) by 0.006 eV (0.5%), and more held layers by 0.04 eV (3.5%), where the percentages are of those energies' mean size. The film is taken to be this form of the crystal, though it may grow in another, or be amorphous.", "method": "Plane-wave PAW DFT in our DFT code. rev-vdW-DF2 made the structures and vibrations, from starts that learned potentials proposed, and r²SCAN+rVV10, optB88-vdW and RPBE are single points on those structures. optB88-vdW is close kin to rev-vdW-DF2, so their agreement shows little. RPBE has no dispersion, so it binds large fragments too weakly, to the slab and to each other. A star marks what is adsorbed. Energies are electronic, with no zero-point energy unless they say so. PET-MAD ran with D3 dispersion. The slab is Ti24Si48, with its lowest 30 atoms held, in a cell of 1.36 nm² by 27.5 Å, with a dipole correction. Its k-mesh is 2×2 shifted for structures and 3×3 for energies, which are extrapolated from a Gaussian smearing of 0.2 eV. Each energy had a search for lower electronic states. rev-vdW-DF2's also tested for a magnet, and the other methods have spin only where it found one. In a bond or a structure the slab's atoms are marked (s) and the layer's (l), and z is from the slab's highest atom under the layer alone. Atoms count as bonded within 1.22 times the sum of their covalent radii plus 0.1 Å, and hollows of different stacking aren't told apart. The layer serves as the surface. Its atoms stay near their places in the lowest arrangement found in which all touch the slab, and none of the slab's moves by over about 1.8 Å. Each energy is taken against that layer alone. Whatever the equation names is added to the whole layer. Whether such a layer would form, or last at a process's temperature, isn't tested here.", "the_layer_alone_in_rev-vdW-DF2": {"copies_by_their_bonds": {"Ti to 2 Si": 6, "Ti to 1 Si": 6, "Ti to 4 Si and 2 Ti": 6, "Ti to 3 Si and 1 Ti": 6}, "contacts_of_bonding_length_between_copies": {"Ti–Ti": 78}, "it_rebuilds_the_face": "It moves atoms of the slab by up to about 0.9 Å."}, "known_errors": ["Against 9 binding energies of H, O and small molecules on Ru, Rh and Ir, derived from measurements, the mean absolute error was 0.33 eV (29% of the mean size) in rev-vdW-DF2, 0.49 (43%) in r²SCAN+rVV10, 0.33 (29%) in optB88-vdW and 0.29 (25%) in RPBE. In rev-vdW-DF2, all of them were too strong. RPBE's error is mostly that of NH₃ and two alkanes, which it binds too weakly or not at all. In rev-vdW-DF2, 7 differences between them of over 0.2 eV (0.61 on average) were 25% off, and 100% had the right sign. So rev-vdW-DF2 missed our pass mark (0.2 eV and 25%, with differences under 50% off and 85% right in sign). Trends between faces are barely tested. No measured case had a halogen, a precursor or a large ligand, or was on Mo or a compound.", "That check is of clean faces. Among spectators only two values were checked, water's binding among O on Ru and CO's barrier to burning among O on Rh (with 0.44 of a layer, against the measured 0.5), and the mean absolute error was 0.18 eV (20% of the mean size) in rev-vdW-DF2, 0.33 (37%) in r²SCAN+rVV10, 0.18 (21%) in optB88-vdW and 0.27 (30%) in RPBE. These are too few for a pass.", "A lower arrangement may exist. A fragment that is no step's reactant has seldom had such a start.", "Of 161 random states and tops on covered faces, a search twice as long from another seed found one lower by over 0.1 eV for 29 (18%), by 1.12 eV at most, and only a higher one for 25. It found one for 1 of the 2 that had none.", "In 14 random cases with no spin in the narrower cells, VASP's r²SCAN+rVV10 gave the saddles' heights over their two ends within 0.008 eV of this program's on average (1.0% of their mean size), and 0.04 eV at worst."], "search": "The learned potential PET-MAD relaxed 112 starts, and then 64 changes to the lowest. The starts brought the free molecule down onto the layer, so a lower form may lie behind a barrier. Another learned potential relaxed the lowest again, with more starts. DFT relaxed 5 of the proposed structures.", "outcome": "No minimum was found in which it and the layer both stay whole. In rev-vdW-DF2 the lowest of the starts that broke gave SiH* + 2 Cl* + H*.", "run_times": ["a search for a fragment's layers with the learned potential PET-MAD (104 atoms): 3,936 s on 16 vCPUs (AMD EPYC).", "anneals by molecular dynamics, and relaxations with a learned potential, and not DFT (96 atoms): 111 s on one shared H100.", "relaxations with a learned potential, and not DFT, 2 runs (96 to 101 atoms): 1 to 37 s each on one shared H100.", "rev-vdW-DF2 relaxation of a slab in our DFT code, 9 runs (96 to 101 atoms): 233 to 4,255 s each on 16 vCPUs (AMD EPYC, Intel Xeon).", "rev-vdW-DF2 single point on a slab in our DFT code, with a search for lower electronic states, 3 runs (96 atoms): 186 to 1,286 s each on 16 vCPUs (AMD EPYC).", "a search for a fragment's poses with the learned potential PET-MAD (101 atoms): 786 s on 16 vCPUs (AMD EPYC).", "r²SCAN+rVV10 single point on a slab in our DFT code, with a search for lower electronic states (96 atoms): 538 s on 16 vCPUs (AMD EPYC).", "optB88-vdW single point on a slab in our DFT code, with a search for lower electronic states (96 atoms): 367 s on 16 vCPUs (AMD EPYC).", "RPBE single point on a slab in our DFT code, with a search for lower electronic states (96 atoms): 251 s on 16 vCPUs (AMD EPYC)."]}